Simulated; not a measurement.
{"formula": "CoNb4C2S4", "space_group": "P2/m", "property": "orbital make-up of the electronic states", "method": {"name": "r²SCAN, with Löwdin's projections of the states", "program": "our DFT code", "known_error": "In our tests on 61 crystals, our DFT code and VASP agreed within 0.05 eV on a centre and 1 point on a share nine times in ten, but another choice of orbitals often changes a share by 10 to 60% of itself, and typically moves a centre by 0.1 eV, or by 0.3 for an early metal's d and 0.7 for a metal's p."}, "notes": ["Our DFT code projects the states on free atoms' orbitals, made orthogonal by Löwdin's method, and our own script averages over energy, so counts and shares are approximate.", "A shell's centre is the mean energy of the middle 80% of its filled states, over all its element's atoms, and its marks are the means around their 10% and 90% points. Its count includes its share of the bonds, so a formally empty shell has one too.", "Energies are from the Fermi level, and states are counted down to −12 eV, or −17 for Nb 4d, C 2p and S 3p. A shell may have gaps between its marks, so its centre is a mean and needn't be a level. Weight in a distant band can pull a mark far out, and the centre too.", "Densities of states are of both spins, and are converged to about 5%, except beside narrow peaks and in dips. Those at the Fermi level are averaged over about 0.1 eV, so beside a steep edge they take in its tail.", "The rest of the states lies in shells that aren't named, such as most elements' outer s, or in no orbital, as between the atoms. Most metals' empty p shells aren't projected on, so their neighbours' counts and shares take in part of that weight.", "The remaining notes are on the crystal's structure and ground state.", "r²SCAN can give a metal moments that are too large, or that the real one lacks, and can choose the wrong order.", "r²SCAN puts the magnetic metals Cr, Fe and Co too low in energy beside many of their compounds, so this crystal's energy above the hull may be too high."], "values": {"filled_shells": {"Co 3d": {"electrons_per_atom": 7.7, "centre_eV": -1.82, "lower_mark_eV": -4.7, "upper_mark_eV": -0.4}, "Nb 4d": {"electrons_per_atom": 4.0, "centre_eV": null, "lower_mark_eV": null, "upper_mark_eV": -0.9}, "C 2p": {"electrons_per_atom": 3.2, "centre_eV": -4.56, "lower_mark_eV": -6.2, "upper_mark_eV": -2.5}, "S 3p": {"electrons_per_atom": 4.5, "centre_eV": -4.23, "lower_mark_eV": -6.4, "upper_mark_eV": -1.6}}, "states_at_the_fermi_level_per_eV_per_atom": 0.27, "mean_states_per_eV_per_atom_in_ranges_from_the_fermi_level": {"−1.5 to 0 eV": 0.5, "−0.3 to 0 eV": 0.44, "0 to 0.3 eV": 0.22, "0 to 1.5 eV": 0.32}, "shares_at_the_fermi_level_percent": {"Nb 4d": 49, "Co 3d": 23, "S 3p": 20, "C 2p": 4, "the rest": 3}, "states_at_the_fermi_level_per_eV_per_atom_of_its_element": {"Co 3d": 0.68, "Nb 4d": 0.36, "C 2p": 0.064, "S 3p": 0.15}}, "structure": {"cell": {"a": 5.753, "b": 3.326, "c": 8.63, "beta": 102.43}, "sites": [["Co", "1a", 0, 0, 0], ["Nb", "2m", 0.1146, 0, 0.3629], ["Nb", "2n", 0.3698, 0.5, 0.6357], ["C", "1f", 0, 0.5, 0.5], ["C", "1g", 0.5, 0, 0.5], ["S", "2m", 0.2763, 0, 0.8323], ["S", "2n", 0.2269, 0.5, 0.1682]], "relaxed_in": "r²SCAN", "starting_structure": "a calculated one from the Materials Project"}, "ground_state": {"method": "r²SCAN", "program": "our DFT code", "energy_above_hull_meV_per_atom": 14, "magnetic_order": "antiferromagnetic"}, "notes_on_the_results": {"notes": ["Part of Nb 4d lies far down, among the s bands, which pull its lower mark down to −9.7 eV, and can pull its centre too, which comes out at −4.05 eV, so neither is given as a value.", "Within 1.5 eV of the Fermi level the density of states, per eV and atom and averaged over about 0.1 eV, is highest (0.78) at the upper end of that range. Within 1.5 eV of the Fermi level it is lowest (0.20) at +0.10 eV."]}, "run_times": {"this_property": ["Our DFT code, r²SCAN single point with density of states (22 atoms, 7×7×7 k-mesh, 13×13×13 k-mesh for the density of states, spin-polarised): 2.9 min on 16 vCPUs (AMD EPYC)."]}}